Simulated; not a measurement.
{"formula": "MgSiTeO6", "space_group": "P-31c", "property": "surface energy and band edges", "of": {"face": "(1 0 -1 2)", "termination": "2 O, with O at 0.21 Å beneath it as cut"}, "method": {"name": "r²SCAN on a slab, with HSE06 for the band edges that are marked so", "program": "dft", "known_error": "In our tests on ten faces, ionisation energies were on average 0.4 eV off in HSE06 and 0.8 in r²SCAN, and up to 1.1 and 1.7 too low (MgO), and seven faces' affinities 0.3 and 0.4 eV off on average, and up to 0.9 and 1.2; the surface energy is untested."}, "notes": ["The band edges are the crystal's own, and leave out the face's states in the gap.", "The cut breaks 6.7 Mg–O (2.15 Å), 3.3 Si–O (1.79 Å) and 3.3 Te–O (1.92 Å) bonds per nm², for the two new faces together.", "The slab is bare and stoichiometric. A learned potential (PET-OMat) chose its cut and starting positions, from which r²SCAN relaxed it, with its middle held. A reconstruction may have been missed.", "The values leave out spin–orbit coupling.", "The remaining notes are on the crystal's structure and ground state.", "The gap in r²SCAN is typically 20 to 30% too narrow, by our tests."], "caution": "Some of these results are doubtful; see the notes after them.", "values": {"surface_energy_J_per_m2": 1.2, "ionisation_energy_eV": 8.48, "electron_affinity_eV": 4.46, "ionisation_energy_hse06_eV": 9.35, "electron_affinity_hse06_eV": 4.14, "gap_at_face_eV": 2.24, "filled_surface_states_above_valence_top_eV": 1.0, "empty_surface_states_below_conduction_bottom_eV": 0.79, "tensile_surface_stress_averaged_over_directions_N_per_m": 0.6, "outer_atoms_move_out_from_slab_middle_A": {"O": -0.03}}, "structure": {"cell": {"a": 4.851, "c": 9.052}, "sites": [["Mg", "2b", 0, 0, 0], ["Si", "2c", "1/3", "2/3", 0.25], ["Te", "2d", "2/3", "1/3", 0.25], ["O", "12i", 0.0199, 0.3707, 0.1381]], "relaxed_in": "r²SCAN", "starting_structure": "a calculated one from the Alexandria database", "slab": {"atoms": 108, "thickness_A": 18.5, "surface_cell": {"a": 4.85, "b": 12.35, "gamma": 90.0}}}, "ground_state": {"method": "r²SCAN", "program": "dft", "energy_above_hull_meV_per_atom": 49, "magnetic_order": "none"}, "notes_on_the_results": {"notes": ["The face's states suggest that broken Si–O bonds are left dangling, and a face that rebonds can have a far lower energy and other band edges."]}, "run_times": {"this_property": ["The learned potential PET-OMat, first guess at the structure, which DFT may not use (18 atoms): 8 s on 4 vCPUs (Intel Xeon).", "The learned potential PET-OMat, screening and relaxations of candidate slabs, 3 runs (at most 128 atoms): from 1.8 min (1 face) to 12 min (14 faces) on 16 vCPUs (AMD EPYC), summing to 18 min.", "r²SCAN relaxation in a fixed cell, 6 runs (8 k-points, cell with vacuum): from 18 s (54 atoms, 7 steps) to 87 s (108 atoms, 5 steps) on 16 vCPUs (Intel Xeon), summing to 5.4 min.", "r²SCAN single point, 9 runs: from 10 s (36 atoms, 45 k-points) to 50 s (108 atoms, 15 k-points, cell with vacuum) on 16 vCPUs (Intel Xeon), summing to 3.9 min.", "r²SCAN single point, 3 runs: from 7 s (18 atoms, 80 k-points) to 13 s (54 atoms, 6 k-points, cell with vacuum) on 4 vCPUs (AMD EPYC), summing to 27 s.", "r²SCAN single point with band energies, 3 runs (cell with vacuum): from 55 s (90 atoms, 15 k-points, bands at 22 k-points) to 2.0 min (108 atoms, 15 k-points, bands at 29 k-points) on 16 vCPUs (Intel Xeon), summing to 4.7 min.", "r²SCAN single point with band energies, 2 runs (18 atoms, bands at 1 k-point): 4 s (32 k-points) and 4 s (48 k-points) on 4 vCPUs (AMD EPYC).", "HSE06 single point with band energies (18 atoms, 32 k-points, bands at 2 k-points): 22 s on 16 vCPUs (AMD EPYC).", "HSE06 single point, 3 runs (cell with vacuum): from 85 s (72 atoms, 3 k-points) to 2.1 min (54 atoms, 6 k-points) on 16 vCPUs (Intel Xeon), summing to 5.3 min.", "Together these used 10 vCPU-hours.", "These runs were for 3 cuts of its faces together."]}}